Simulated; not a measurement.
{"formula": "FeSn2V3(PO4)6", "space_group": "P1", "property": "relaxed structure and formation energy", "method": {"name": "r²SCAN+U (U = 2.5 eV on Fe and 1 eV on V)", "program": "dft", "known_error": "On oxides and halides with a U in our tests, it missed measured formation enthalpies by 0.03 eV per atom and volumes by 1% on average. Its competing phases and elements may have used any of our builds. Put on one zero, their energies agreed within 0.13 meV per atom in nine of ten, but about one magnetic run in fifty ended in another state."}, "notes": ["DFT took every step of the relaxation. No distortion of lower symmetry was looked for, except any that an order of spins or orbitals brings, so the crystal may be unstable against one.", "The values with spin–orbit coupling rest on a further run, with no atom moved and the spins started along c. All the others leave it out.", "The hull is built from a list of measured and predicted phases of these elements, in the same method. Most of those were relaxed by a learned potential and then loosely by DFT, which in a few left the potential's cell as it was.", "The energies of the metals with a U, and of O₂, F₂ and Cl₂, each have a shift that is fitted to measured formation enthalpies.", "A label such as Sn1 counts that element's sites, in the structure's order.", "Its gap is called direct or indirect in the zone of the magnetic cell, which is twice as large as the crystal's primitive cell and folds its bands.", "In our tests on oxides, the gap in r²SCAN with a U missed measured ones by 0.5 eV on average, and was about as often too wide as too narrow.", "r²SCAN+U can choose the wrong magnetic order, or give one to a crystal that really has none.", "With a U, an order of the d orbitals can distort a crystal far more than it really does."], "caution": "Some of these results are doubtful; see the notes after them.", "values": {"formation_energy_eV_per_atom": -2.349, "energy_above_hull_meV_per_atom": 58, "band_gap_eV": 0.8, "gap_is_direct": false, "least_direct_gap_eV": 0.83, "density_g_per_cm3": 3.64, "volume_Å3_per_atom": 12.88, "magnetic_order": "antiferromagnetic", "kind_of_order_is_decided_in_this_method": true, "net_moment_μB_per_formula_unit": 0.0, "formation_energy_with_spin_orbit_eV_per_atom": -2.348, "band_gap_with_spin_orbit_eV": 0.8, "dimensions_of_bonding": 3, "is_polar": true, "nearest_neighbours_Å": {"P–O": 1.51, "V–O": 1.8, "Fe–O": 1.91, "Sn–O": 2.2}, "neighbours": {"Fe": "6 O at 1.91 to 2.21 Å [FeO₆ octahedron, uneven bonds, angles 75 to 99°]", "Sn1": "3 O (1 at 2.20 and 2 at 2.22 Å) [distorted SnO₃ trigonal pyramid]", "Sn2": "3 O (2 at 2.24 and 1 at 2.27 Å) [distorted SnO₃ trigonal pyramid]", "V1 and V2": "6 O at 1.80 to 1.97 Å [VO₆ octahedron, angles 86 to 95°]", "V3": "6 O at 1.91 to 2.11 Å [VO₆ octahedron, uneven bonds, angles 76 to 101°]", "P1, P2, P3, P4, P5 and P6": "4 O at 1.51 to 1.56 Å", "O1, O17 and O24": "1 P at 1.53 to 1.54 Å and 1 Fe at 1.91 to 1.92 Å (P–O–Fe 134 to 138°)", "O2, O8 and O23": "1 P at 1.56 Å, 1 Fe at 2.15 to 2.21 Å and 1 Sn at 2.20 to 2.22 Å", "O3, O4, O5, O6, O10, O11, O12, O13, O14, O16, O18, O19, O20, O21 and O22": "1 P at 1.51 to 1.56 Å and 1 V at 1.80 to 1.97 Å (P–O–V 143 to 160°)", "O7, O9 and O15": "1 P at 1.55 to 1.56 Å, 1 V at 2.06 to 2.11 Å and 1 Sn at 2.24 to 2.27 Å"}, "shortest_distances_of_other_pairs_Å": {"Sn–V": 3.13, "Fe–Sn": 3.15}, "lowest_mixture_of_other_formulas": [{"formula": "VPO4", "space_group": "Cmcm", "share_of_atoms": 0.5, "formation_energy_eV_per_atom": -2.574, "structure_is_from": "the Materials Project"}, {"formula": "Sn5(PO4)6", "space_group": "R-3", "share_of_atoms": 0.324, "formation_energy_eV_per_atom": -2.275, "structure_is_by_analogy": true}, {"formula": "Fe3(PO4)2", "space_group": "P2_1/c", "share_of_atoms": 0.12, "formation_energy_eV_per_atom": -2.156, "structure_is_from": "the Materials Project"}, {"formula": "SnPO4", "space_group": "P2_1/c", "share_of_atoms": 0.056, "formation_energy_eV_per_atom": -2.233, "structure_is_by_analogy": true}], "energy_above_that_mixture_meV_per_atom": 58}, "structure": {"cell": {"a": 8.33, "b": 8.334, "c": 9.069, "alpha": 90.2, "beta": 117.15, "gamma": 119.87}, "sites": [["Fe", "1a", 0, 0, 0], ["Sn", "1a", 0.2653, 0.1308, 0.4091], ["Sn", "1a", 0.3366, 0.6699, 0.0248], ["V", "1a", 0.0205, 0.5119, 0.5404], ["V", "1a", 0.6141, 0.3041, 0.9201], ["V", "1a", 0.6256, 0.8187, 0.4313], ["P", "1a", 0.0986, 0.4122, 0.2281], ["P", "1a", 0.1069, 0.2003, 0.725], ["P", "1a", 0.528, 0.906, 0.729], ["P", "1a", 0.533, 0.1259, 0.2285], ["P", "1a", 0.811, 0.6877, 0.2231], ["P", "1a", 0.8127, 0.6199, 0.726], ["O", "1a", 0.0591, 0.1803, 0.8715], ["O", "1a", 0.0688, 0.2121, 0.2037], ["O", "1a", 0.1037, 0.4581, 0.3939], ["O", "1a", 0.1455, 0.3939, 0.6937], ["O", "1a", 0.2998, 0.7547, 0.6882], ["O", "1a", 0.3103, 0.2029, 0.779], ["O", "1a", 0.3211, 0.5682, 0.2525], ["O", "1a", 0.3345, 0.1282, 0.2005], ["O", "1a", 0.4835, 0.9217, 0.2423], ["O", "1a", 0.541, 0.9059, 0.568], ["O", "1a", 0.5573, 0.1484, 0.0734], ["O", "1a", 0.5786, 0.1089, 0.7939], ["O", "1a", 0.6619, 0.4582, 0.7693], ["O", "1a", 0.6619, 0.5105, 0.0639], ["O", "1a", 0.665, 0.7453, 0.2329], ["O", "1a", 0.6732, 0.652, 0.5667], ["O", "1a", 0.6908, 0.88, 0.8792], ["O", "1a", 0.7305, 0.2734, 0.4004], ["O", "1a", 0.922, 0.0349, 0.5541], ["O", "1a", 0.9288, 0.4168, 0.0673], ["O", "1a", 0.9298, 0.6578, 0.3933], ["O", "1a", 0.9313, 0.5513, 0.6797], ["O", "1a", 0.9851, 0.8598, 0.1987], ["O", "1a", 0.9942, 0.8028, 0.8824]], "relaxed_in": "r²SCAN+U (U = 2.5 eV on Fe and 1 eV on V)", "before_relaxation": {"source": "a calculated one from the Materials Project", "space_group": "R3", "cell": {"a": 8.614, "c": 22.51}, "sites": [["Fe", "3a", 0, 0, 0], ["Sn", "3a", 0, 0, 0.1454], ["Sn", "3a", 0, 0, 0.6494], ["V", "3a", 0, 0, 0.2966], ["V", "3a", 0, 0, 0.5015], ["V", "3a", 0, 0, 0.798], ["P", "9b", 0.0007, 0.714, 0.4], ["P", "9b", 0.0458, 0.379, 0.5664], ["O", "9b", 0.0242, 0.1888, 0.5595], ["O", "9b", 0.0242, 0.8223, 0.343], ["O", "9b", 0.0251, 0.2027, 0.8426], ["O", "9b", 0.0292, 0.8359, 0.063], ["O", "9b", 0.1545, 0.4589, 0.6228], ["O", "9b", 0.1543, 0.6844, 0.1237], ["O", "9b", 0.1679, 0.4768, 0.905], ["O", "9b", 0.1699, 0.6937, 0.4052]]}}, "notes_on_the_results": {"notes": ["The crystal's relaxation began in space group R3 with 36 atoms in the primitive cell, and didn't keep that symmetry.", "Through its 6 O, Fe shares a face with 1 Sn, and corners with 6 P. Through its 3 O, Sn1 shares a face with 1 Fe, and corners with 3 P. Through its 3 O, Sn2 shares a face with 1 V, and corners with 3 P. Through their 6 O, V1 and V2 each share corners with 6 P. Through its 6 O, V3 shares a face with 1 Sn, and corners with 6 P. Through their 4 O, P1, P4 and P5 each share corners with 1 Fe, 2 Sn and 3 V. Through their 4 O, P2, P3 and P6 each share corners with 1 Fe and 3 V.", "The formation energy is relative to Fe's fitted energy, grey Sn, V's fitted energy, black P (measured enthalpies usually start from red P or else from white P, which lies higher) and O₂'s fitted energy.", "No other structure of this formula was found to lie lower.", "Occupations of the d shells' natural orbitals, out of 1 for each spin, with U = 2.5 eV on Fe and 1 eV on V: Fe, majority 1.00 × 2, 0.99 × 3 and minority 0.23, 0.22, 0.10, 0.09 × 2; V2, majority 0.98, 0.32, 0.27, 0.24, 0.22 and minority 0.28, 0.26, 0.18, 0.17, 0.11; V1, majority 0.98, 0.31, 0.27, 0.25, 0.23 and minority 0.28, 0.25, 0.17 × 2, 0.11; V3, majority 0.98, 0.97, 0.23, 0.20, 0.14 and minority 0.20, 0.19, 0.10, 0.07 × 2.", "The electrons with a U may settle in several states, and this is the lowest that a search found in this cell. The orbitals with a U have less symmetry than the starting structure, and the atoms were free to follow."]}, "run_times": {"relaxation_and_ground_state": ["The learned potential PET-OMat, first guess at the structure, which DFT may not use (36 atoms): 23 s on 4 vCPUs (Intel Xeon).", "r²SCAN+U single point, 7 runs (36 atoms, 25 k-points, spin-polarised): 25 s to 8.8 min each on 16 vCPUs (AMD EPYC), summing to 30 min.", "r²SCAN+U search for the lowest filling of the orbitals, 4 runs (36 atoms, spin-polarised, light settings): from 7.8 min (8 k-points) to 34 min (9 k-points) on 4 vCPUs (AMD EPYC), summing to 80 min.", "r²SCAN+U search for the lowest filling of the orbitals, 2 runs (72 atoms, 4 k-points, spin-polarised, light settings): 46 to 90 s each on 16 vCPUs (AMD EPYC).", "r²SCAN+U single point, 101 runs: from 12 s (36 atoms, 3×3×3 k-mesh, light settings) to 4.0 min (72 atoms, 40 k-points, spin-polarised) on 16 vCPUs, summing to 93 min.", "r²SCAN+U relaxation, 16 runs: from 1.8 min (36 atoms, 48 k-points, 17 steps) to 8.6 min (36 atoms, 98 k-points, spin-polarised, 13 steps) on 16 vCPUs (AMD EPYC), summing to 60 min.", "r²SCAN+U single point with band energies, 3 runs (72 atoms, spin-polarised): from 93 s (18 k-points, bands at 13 k-points) to 6.4 min (40 k-points, bands at 107 k-points) on 16 vCPUs (AMD EPYC), summing to 12 min.", "r²SCAN+U+SOC single point with band energies (72 atoms, 18 k-points, bands at 13 k-points): 5.5 min on 16 vCPUs (AMD EPYC).", "Together these used 59 vCPU-hours."]}}